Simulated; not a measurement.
{"formula": "Li4PoO4", "space_group": "Cmcm", "property": "spin–orbit splittings at the band edges", "method": {"name": "r²SCAN with spin–orbit coupling", "program": "dft", "known_error": "In our tests on 11 semiconductors with no atom heavier than tellurium, r²SCAN's split-off energies were typically 5% under the measured ones (in Carrier and Wei, arXiv:cond-mat/0403409), while its gaps are usually too narrow, and its spin splittings have had only one test against measurement (Sakano et al., arXiv:1205.3005)."}, "notes": ["The bands, and so the gap, were made self-consistent with spin–orbit coupling, with no atom moved.", "The crystal has an inversion, which with time reversal keeps every level twofold, so no band's spins are split.", "Coordinates of k are in the reciprocal axes of the conventional cell.", "The remaining notes are on the crystal's structure and ground state.", "Nearly all the compounds of Po from which the hull is built are copies of like elements' compounds, so a missing competing phase is likelier than usual.", "Without spin–orbit coupling, the gap in r²SCAN of a compound of Pb, Bi or Po can be far wider than the real one, as it is in PbTe and Bi₂Te₃.", "With spin–orbit coupling a gap in r²SCAN is usually too narrow, so it needn't be nearer the real one than the gap without."], "structure": {"cell": {"a": 8.881, "b": 7.205, "c": 6.308}, "sites": [["Li", "8e", 0.1471, 0, 0], ["Li", "8g", 0.1536, 0.2612, 0.25], ["Po", "4c", 0, 0.618, 0.25], ["O", "8f", 0, 0.2112, 0.008], ["O", "8g", 0.2364, 0.5315, 0.25]], "relaxed_in": "r²SCAN", "starting_structure": "a guess, made by putting other elements into another crystal's structure, with its cell estimated from like compounds, by learned potentials and a fit to DFT's volumes"}, "values": {"r²SCAN_gap_without_the_coupling_eV": 2.44, "r²SCAN_gap_with_the_coupling_eV": 2.15, "valence_top_at": "Γ", "conduction_bottom_at": "near k = (0, 0, 0.15)", "valence_spin_splitting_meV": 0, "valence_spin_splitting_coefficient_α_eV_Å": 0, "conduction_spin_splitting_meV": 0, "conduction_spin_splitting_coefficient_α_eV_Å": 0}, "ground_state": {"method": "r²SCAN", "program": "dft", "energy_above_hull_meV_per_atom": 23, "magnetic_order": "none"}, "notes_on_the_results": {"notes": ["Without the coupling, neither edge is a threefold level that lies clear of the other bands, so no split-off energy is given."]}, "run_times": {"this_property": ["r²SCAN+SOC single point with band energies (18 atoms, 48 k-points, with a search for the band edges over many further k-points): 5.2 min on 16 vCPUs (Intel Xeon)."]}}